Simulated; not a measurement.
{"formula": "Sr2SmCu2TaO8", "space_group": "P4/mmm", "property": "band gap and magnetic moments under pressure", "method": {"name": "r²SCAN, from cells of slightly less and more volume with the shape and atoms relaxed, at 0 K", "program": "our DFT code", "known_error": "In our tests of r²SCAN on nine mostly stiff crystals without moments, the gap's dE/d ln V was on average 1.0 eV from the measured one and its dE/dP 7 meV per GPa, though a soft crystal's error per GPa can be many times that, and those tests say nothing of a magnet's slopes; none of those tests used our PAW files with 4f in the core."}, "notes": ["With 4f held in the core, the band edges are those of the other electrons, and the real crystal may have a 4f level between them.", "The slopes leave out spin–orbit coupling, which can change them.", "The remaining notes are on the crystal's structure and ground state.", "A real form can lie above another if it is made at high pressure or temperature. DFT can also misrank two forms, as r²SCAN puts rutile above anatase, and hcp Co above bcc.", "Sm is calculated as trivalent, with its 4f electrons held in the core, so their moment and levels are left out. Its PAW file is pslibrary's, regenerated with an added f projector that was set by agreement with VASP.", "Sm's empty 4f level may really lie below the conduction band, and narrow the gap.", "The ground state's values with spin–orbit coupling are our DFT code's without it, plus the changes that VASP finds in r²SCAN, since our DFT code can't add it with our PAW files that hold 4f electrons in the core.", "r²SCAN can choose the wrong magnetic order, or give one to a crystal that really has none."], "caution": "Some of these results are doubtful; see the notes after them.", "values": {"gap_slope_with_pressure_meV_per_GPa": 7.2, "gap_slope_with_log_volume_eV": -1.03, "least_direct_gap_slope_with_log_volume_eV": 0.45, "log_moment_slope_with_log_volume": 0.32, "hydrostatic_bulk_modulus_GPa": 143}, "structure": {"cell": {"a": 3.905, "c": 11.61}, "sites": [["Sr", "2g", 0, 0, 0.2998], ["Sm", "1a", 0, 0, 0], ["Cu", "2h", 0.5, 0.5, 0.141], ["Ta", "1d", 0.5, 0.5, 0.5], ["O", "2e", 0, 0.5, 0.5], ["O", "2h", 0.5, 0.5, 0.331], ["O", "4i", 0, 0.5, 0.1291]], "relaxed_in": "r²SCAN", "starting_structure": "a calculated one from the Materials Project"}, "ground_state": {"method": "r²SCAN", "program": "our DFT code", "energy_above_hull_meV_per_atom": 20, "band_gap_eV": 0.6, "band_gap_with_spin_orbit_eV": 0.57, "magnetic_order_without_4f_moments": "antiferromagnetic"}, "notes_on_the_results": {"notes": ["With 2% less and more volume (steps of 0.02 in ln V), and the shape and atoms relaxed, in the same magnetic order, the pressure changes by +2.97 and −2.73 GPa, which is a bulk modulus of 143 GPa. Each 1% of volume changes a by 0.21% and c by 0.58%.", "The r²SCAN gap changes by +21 meV when squeezed and by −20 meV when stretched, so dE/d ln V is −1.03 eV and dE/dP is 7.2 meV per GPa.", "The least direct gap changes by −8 meV when squeezed and by +10 meV when stretched, so its dE/d ln V is 0.45 eV and its dE/dP is −3.2 meV per GPa.", "The integral of the spin density's size, which is 0.10 μB per atom, changes by −0.72% when squeezed and by +0.54% when stretched, so d ln m/d ln V is 0.32.", "A slope of under 1 eV in the volume is within the method's error, so even its sign is unsure.", "The remaining notes are on the crystal's structure and ground state.", "The crystal lies 20 meV per atom above another structure of this formula, one from the Materials Project in space group I4/mcm.", "Without a U, the gap in r²SCAN of a compound with moments on an open d shell can be several times too narrow."]}, "run_times": {"this_property": ["Our DFT code, r²SCAN relaxation in a fixed cell, 5 runs (28 atoms, 100 k-points, spin-polarised): from 22 s (2 steps) to 48 s (6 steps) on 16 vCPUs (AMD EPYC), summing to 3.0 min.", "Our DFT code, r²SCAN single point with band energies, 3 runs (28 atoms, 100 k-points, bands at 18 k-points, spin-polarised): 22 to 27 s each on 16 vCPUs (AMD EPYC), summing to 73 s.", "Together these used 68 vCPU-minutes."]}}